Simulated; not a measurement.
{"formula": "EuAuSb", "space_group": "P6_3/mmc", "property": "sound speeds, the Debye temperature, and rough estimates of the thermal conductivity", "method": {"name": "Christoffel's equation for sound, starting from the crystal as relaxed in PBEsol", "program": "dft", "run_in": "PBEsol", "by_quantity": ["Debye temperature, longitudinal speed of sound, transverse speed of sound: PBEsol, from the elastic constants"], "in_general": "The elastic constants, from strained cells in the ground state's own method, give the speeds and the Debye temperature. Cahill's model gives the conductivity of a glass, and Slack's formula a rough one for the crystal, with no scattering calculated and the anharmonicity guessed from Poisson's ratio. In our test on 51 measured crystals, with r²SCAN's elastic constants, Slack's was typically off by a factor of 2.6, either way. The ground state's own program gives the stresses. Our own scripts fit the elastic constants to them, and apply the published formulas."}, "caution": "Some of these results are doubtful; see the notes after them.", "values": {"longitudinal_sound_speed_of_a_polycrystal_in_km/s": 3.1, "shear_sound_speed_of_a_polycrystal_in_km/s": 1.7, "Debye_mean_of_the_sound_speeds_in_km/s": 1.87, "highest_sound_speed_in_any_direction_in_km/s": 3.64, "lowest_sound_speed_in_any_direction_in_km/s": 1.54, "acoustic_impedance_of_a_polycrystal_in_MRayl": 31.9, "Debye_temperature_from_the_elastic_constants_in_K": 190, "least_lattice_thermal_conductivity_at_300_K_by_Cahill's_model_in_W/(m_K)": 0.41, "lattice_thermal_conductivity_at_300_K_by_Slack's_formula_in_W/(m_K)": null}, "structure": {"cell": {"a": 4.666, "c": 8.066}, "sites": [["Eu", "2a", 0, 0, 0], ["Au", "2c", "1/3", "2/3", 0.25], ["Sb", "2d", "1/3", "2/3", 0.75]], "relaxed_in": "PBEsol", "starting_structure": "a measured one from the Crystallography Open Database"}, "notes_on_the_results": {"notes": ["Sound, from the elastic constants by the DFT code's PBEsol: in a polycrystal 3.10 km/s lengthwise and 1.70 in shear, from a bulk modulus of 59.5 GPa, a shear modulus of 29.6 GPa and a density of 10.28 g/cm³. Its acoustic impedance is 31.9 MRayl.", "The three waves' speeds in km/s are 3.64, 1.77 and 1.69 along a; 2.33, 1.69 and 1.69 along c. Over all directions they range from 1.54 to 3.64.", "Debye temperature: 190 K, from a mean speed of 1.87 km/s, which is over the single crystal's directions and weights the slowest waves most.", "Cahill's model gives 0.41 W/(m K) at 300 K for the conductivity that its lattice would have as a glass, which is roughly the least that it could have.", "In PBEsol it is a metal, whose electrons carry and scatter heat, so Slack's estimate is left out.", "A strain moves atoms by up to 0.07 Å, so a constant may depend on the strain's size."]}, "run_times": {"this_calculation": ["PBEsol relaxation in a fixed cell for the elastic constants, 5 runs (6 atoms, 2,025 k-points, spin-polarised): from 11 s (1 step) to 6.0 min (5 steps) on 16 vCPUs, summing to 9.8 min.", "PBEsol single point for the elastic constants (6 atoms, 2,025 k-points, spin-polarised): 47 s on 4 vCPUs (AMD EPYC).", "Together these used 2.7 vCPU-hours."]}}